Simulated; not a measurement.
{"formula": "C10H10N2O2", "space_group": "P2_1/c", "property": "orbital make-up of the electronic states", "method": {"name": "r²SCAN+rVV10, with Löwdin's projections of the states", "program": "our DFT code", "known_error": "In our tests on 61 crystals, our DFT code and VASP agreed within 0.05 eV on a centre and 1 point on a share nine times in ten, but another choice of orbitals often changes a share by 10 to 60% of itself, and typically moves a centre by 0.1 eV, or by 0.3 for an early metal's d and 0.7 for a metal's p."}, "notes": ["Our DFT code projects the states on free atoms' orbitals, made orthogonal by Löwdin's method, and our own script averages over energy, so counts and shares are approximate.", "A shell's centre is the mean energy of the middle 80% of its filled states, over all its element's atoms, and its marks are the means around their 10% and 90% points. Its count includes its share of the bonds, so a formally empty shell has one too.", "What a shell has below the lowest energy that is counted, as in the 2s bands of N, O and F, is left out, so its count can be short.", "Energies are from the valence-band top, and states are counted down to −12 eV. A shell may have gaps between its marks, so its centre is a mean and needn't be a level. Weight in a distant band can pull a mark far out, and the centre too.", "The shares of the highest filled and the lowest empty state are means over any states that are degenerate with them. Those within 0.3 eV can differ, since a flatter band nearby can outweigh that state.", "The rest of the states lies in shells that aren't named, such as most elements' outer s, or in no orbital, as between the atoms."], "caution": "The crystal's structure or ground state is in some doubt; see the notes after the results.", "structure": {"cell": {"a": 8.679, "b": 7.658, "c": 6.788, "beta": 89.71}, "sites": [["C", "4e", 0.0578, 0.1584, 0.0367], ["C", "4e", 0.1302, 0.008, 0.1032], ["C", "4e", 0.351, 0.5246, 0.0757], ["C", "4e", 0.4134, 0.6433, 0.9407], ["C", "4e", 0.4389, 0.1185, 0.6344], ["H", "4e", 0.1039, 0.2126, 0.5674], ["H", "4e", 0.1618, 0.6586, 0.1172], ["H", "4e", 0.2367, 0.0139, 0.1861], ["H", "4e", 0.3463, 0.7553, 0.894], ["H", "4e", 0.3922, 0.209, 0.7423], ["O", "4e", 0.2068, 0.5422, 0.1521], ["N", "4e", 0.0723, 0.6496, 0.5664]], "relaxed_in": "r²SCAN+rVV10", "starting_structure": "a measured one from the Crystallography Open Database"}, "values": {"filled_shells": {"C 2p": {"electrons_per_atom": 2.6, "centre_eV": -5.48, "lower_mark_eV": -9.5, "upper_mark_eV": -1.5}, "H 1s": {"electrons_per_atom": 0.6, "centre_eV": -6.71, "lower_mark_eV": -9.9, "upper_mark_eV": -3.8}, "O 2p": {"electrons_per_atom": 4.7, "centre_eV": -4.99, "lower_mark_eV": -9.5, "upper_mark_eV": -1.5}, "N 2p": {"electrons_per_atom": 3.2, "centre_eV": -4.84, "lower_mark_eV": -8.9, "upper_mark_eV": -1.9}}, "shares_within_0.3_eV_of_the_valence_band_top_percent": {"C 2p": 63, "O 2p": 35, "the rest": 1}, "shares_within_0.3_eV_of_the_conduction_band_bottom_percent": {"N 2p": 53, "C 2p": 43, "the rest": 4}, "shares_of_the_highest_filled_state_percent": {"C 2p": 63, "O 2p": 35, "the rest": 1}, "shares_of_the_lowest_empty_state_percent": {"N 2p": 48, "C 2p": 47, "the rest": 4}}, "ground_state": {"method": "r²SCAN+rVV10", "program": "our DFT code", "energy_above_hull_meV_per_atom": 230, "magnetic_order": "none"}, "notes_on_the_results": {"notes": ["The remaining notes are on the crystal's structure and ground state.", "Its volume ends 5% smaller than in the measured structure from which it began. The calculation leaves out thermal and zero-point expansion.", "Another structure of this formula, in space group P2_12_12_1, made of separate C₅H₅ON molecules, lies 56 meV per atom below the crystal.", "In our tests on crystals of molecules, so narrow a gap in r²SCAN+rVV10 was typically 25 to 40% narrower than HSE06's, which may itself be too narrow."]}, "run_times": {"this_property": ["Our DFT code, r²SCAN+rVV10 single point with density of states (48 atoms, 48 k-points, 448-point k-mesh for the density of states): 70 s on 16 vCPUs (AMD EPYC)."]}}